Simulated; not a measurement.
{"formula": "AsF3", "space_group": "Pna2_1", "property": "effective masses", "method": {"name": "r²SCAN+rVV10 without spin–orbit coupling or phonons, as the bare bands' conductivity masses, averaged over each edge's carriers at 300 K", "program": "The DFT code and BoltzTraP2 26.3.1", "known_error": "We have no test on crystals of molecules, whose masses depend strongly on the functional, and whose real carriers often hop as small polarons."}, "notes": ["A carrier's mass is the harmonic mean over directions.", "The distance to the next band is the least at one k-point, among the states within 0.1 eV of the edge.", "Coordinates of k are in the reciprocal axes of the conventional cell.", "The remaining notes are on the crystal's structure and ground state.", "In a crystal of molecules, the gap in r²SCAN+rVV10 was typically 35 to 45% narrower than by G₀W₀ in our tests."], "structure": {"cell": {"a": 6.732, "b": 5.005, "c": 7.13}, "sites": [["As", "4a", 0.2067, 0.0428, 0], ["F", "4a", 0.0605, 0.4093, 0.4472], ["F", "4a", 0.1882, 0.8223, 0.6103], ["F", "4a", 0.1881, 0.8727, 0.2136]], "relaxed_in": "r²SCAN+rVV10", "starting_structure": "a calculated one from the Materials Project"}, "values": {"electron_mass_mₑ": 1.7, "electron_masses_by_direction_mₑ": {"along c": 1.0, "along b": 2.0, "along a": 3.9}, "electron_density_of_states_mass_mₑ": 3.2, "effective_density_of_conduction_states_at_300_K_per_cm3": 1.4e+20, "conduction_bottom_at": "near k = (0.5, 0.5, 0.43)", "distance_to_the_next_conduction_band_eV": 0.0, "hole_mass_mₑ": 2.0, "hole_masses_by_direction_mₑ": {"along b": 1.7, "along c": 1.8, "along a": 2.9}, "hole_density_of_states_mass_mₑ": 2.0, "effective_density_of_valence_states_at_300_K_per_cm3": 7.3e+19, "valence_top_at": "Γ", "distance_to_the_next_valence_band_eV": 0.32}, "ground_state": {"method": "r²SCAN+rVV10", "program": "dft", "energy_above_hull_meV_per_atom": 0, "magnetic_order": "none"}, "run_times": {"this_property": ["r²SCAN+rVV10 single point with band energies, 6 runs (16 atoms, 48 k-points): from 7 s (bands at 48 k-points) to 23 s (bands at 320 k-points) on 16 vCPUs (AMD EPYC), summing to 99 s.", "r²SCAN+rVV10 single point with band energies (16 atoms, 48 k-points, bands at 1 k-point): 10 s on 4 vCPUs (AMD EPYC).", "BoltzTraP2, band interpolation and Boltzmann transport (16 atoms, 6 bands, 739 irreducible k-points): 28 s on 4 vCPUs (AMD EPYC).", "Together these used 29 vCPU-minutes."]}}